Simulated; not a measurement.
{"formula": "Zr4Co3Rh", "space_group": "Pm", "property": "surface energy and work function", "of": {"face": "(0 0 1)", "terminations": ["Rh, with Zr at 0.83 Å beneath it as cut", "Co, with Zr at 0.82 Å beneath it as cut"]}, "method": {"name": "r²SCAN on a slab", "program": "dft", "known_error": "In our r²SCAN tests on four faces of Fe and Ni, work functions were 0.25 to 1.0 eV too low, and Fe's mean surface energy matched measurement; other magnets' are untested."}, "notes": ["The slab was started in the crystal's magnetic order, and no other was tried at the face.", "The surface stress is rough: in our test on one face of a metal, it went from 0.8 to 1.9 N/m with the mesh and the thickness.", "The moments are sizes, for each element's outermost atoms, however deep those lie. Each is within a sphere whose radius is about 0.4 of its atom's shortest bond, so a change in that bond at the face changes the value by that alone.", "The slab's two sides differ, so its energy and stress are their means, and any pair of numbers is in the order of the terminations.", "The slab is bare and stoichiometric. A learned potential (PET-OMat) chose its cut and starting positions, from which r²SCAN relaxed it, with its middle held. A reconstruction may have been missed, and no other thickness was tried.", "The remaining notes are on the crystal's structure and ground state.", "r²SCAN puts the magnetic metals Cr, Fe and Co too low in energy beside many of their compounds, so one that has been made can seem unstable, most of all where that element is among its competing phases.", "r²SCAN can give a metal moments that are too large, or that the real one lacks, and can choose the wrong order."], "structure": {"cell": {"a": 5.133, "b": 4.313, "c": 6.047, "beta": 90.83}, "sites": [["Zr", "1a", 0, 0, 0], ["Zr", "1a", 0.2354, 0, 0.5149], ["Zr", "1b", 0.507, 0.5, 0.1501], ["Zr", "1b", 0.7204, 0.5, 0.6593], ["Co", "1a", 0.5223, 0, 0.8788], ["Co", "1a", 0.7, 0, 0.3801], ["Co", "1b", 0.2045, 0.5, 0.7863], ["Rh", "1b", 0.0252, 0.5, 0.2868]], "relaxed_in": "r²SCAN", "starting_structure": "a calculated one from the Open Quantum Materials Database", "slab": {"atoms": 16, "thickness_A": 12.1, "surface_cell": {"a": 4.31, "b": 5.13, "gamma": 90.0}}}, "values": {"mean_surface_energy_J_per_m2": 1.9, "work_function_eV": [3.91, 4.11], "mean_tensile_surface_stress_averaged_over_directions_N_per_m": 2.0, "outer_atoms_move_out_from_slab_middle_A": [{"Rh": -0.19}, {"Co": -0.28}], "moment_within_spheres_of_topmost_atoms_μB": [{"Co": 0.41}, {"Co": 1.24}], "their_moment_within_spheres_in_the_crystal_μB": [{"Co": 0.67}, {"Co": 0.9}]}, "ground_state": {"method": "r²SCAN", "program": "dft", "energy_above_hull_meV_per_atom": 104, "magnetic_order": "ferrimagnetic"}, "notes_on_the_results": {"notes": ["The cut breaks 18.1 Zr–Zr (3.25 to 3.40 Å), 13.6 Co–Rh (2.79 to 3.15 Å), 13.6 Zr–Co (2.74 to 2.78 Å), 13.6 Zr–Rh (2.76 to 2.77 Å) and 4.5 Co–Co (3.15 Å) bonds per nm², for the two new faces together.", "Another cut of this face gives 1.95 J/m², as the mean of its two sides."]}, "run_times": {"this_property": ["The learned potential PET-OMat, first guess at the structure, which DFT may not use (8 atoms): 8 s on 4 vCPUs (AMD EPYC).", "The learned potential PET-OMat, screening and relaxations of candidate slabs, 3 runs (at most 96 atoms): from 41 s (1 face) to 3.9 min (15 faces) on 16 vCPUs, summing to 5.6 min.", "r²SCAN relaxation in a fixed cell, 5 runs (spin-polarised, cell with vacuum): from 88 s (16 atoms, 72 k-points, 6 steps) to 18 min (40 atoms, 32 k-points, 6 steps) on 16 vCPUs, summing to 37 min.", "r²SCAN single point, 9 runs (spin-polarised): from 45 s (8 atoms, 1,573 k-points) to 5.5 min (24 atoms, 117 k-points, cell with vacuum) on 16 vCPUs, summing to 28 min.", "Together these used 19 vCPU-hours.", "These runs were for 5 cuts of its faces together."]}}